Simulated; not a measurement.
{"title": "A matched pair for the selective deposition of HfO₂: Hf(NMe₂)₄, with no inhibitor, on W(110) and on hydroxylated SiC", "precursor": "Hf(NMe₂)₄ [tetrakis(dimethylamido)hafnium]", "series": ["Selective deposition: Hf(NMe₂)₄ [tetrakis(dimethylamido)hafnium], with no inhibitor, on two surfaces. The first is bare W(110), and the second is each member in turn"], "method": "Plane-wave PAW DFT, on periodic slabs. Learned potentials quenched any glass and proposed the poses and paths, and r²SCAN+rVV10 refined the lowest, so it gives the structures, bond lengths and charges. The other functionals' energies are single points on those structures, with hybrids only where the slab has a gap. A lower pose or path may exist, and only a few sorts of first reaction were searched.", "known_errors": "Such calculations failed our test of whether they predict a measured selectivity. A kinetic rule, which we fixed beforehand, turned their energies into a call of growth on one surface, on the other, or with no selectivity. It was right for 22 of 50 published cases (44%), where always saying “no selectivity” is right for 25. Of the 25 selective cases it got 6 and had 3 backwards, and it called 9 of the other 25 selective. Where all the functionals agreed it was right for 19 of 38. On 24 further cases it got 11, as does that same guess. This tests the slabs, the energies and that rule together, and says nothing of any one energy's accuracy. The simpler comparisons of rates that are given here weren't tested themselves, and neither they nor the methods' agreement should be read as a forecast of whether or where a film grows. Each surface is one small, ideal patch, which is taken to stay as it is. A rate is that of the most reactive site that was found, however scarce, so a face with few such sites can seem as reactive as one with many. Steps, grain boundaries, dirt, later reactions, the precursor's decomposition in the gas and the growth of nuclei are left out, so a ratio of first steps' rates isn't a film's selectivity. This method's transition states missed our check against measurements: r²SCAN+rVV10 put 18 of 19, mostly of small molecules on silicon and metals, lower against the gas than experiments do, and was off by 0.38 eV on average (76% of their mean size, or 3.7 decades in a rate at 250 °C), and rev-vdW-DF2 by 0.30 eV (59%). A second check judged r²SCAN+rVV10's mean errors by pass marks that we fixed beforehand. Its measurements are mostly of small molecules, and its desorptions mostly of weakly bound ones, near 200 K. The 55 free-energy barriers to desorption from metals were 22% off, mostly too high, which passes, but is no better than guessing one value for all (rev-vdW-DF2 was 30% off, mostly too low, and misses). Without Au and Ag r²SCAN+rVV10's error is 32%, which would miss. The 31 on bare oxides and graphite were 18% off, which passes (rev-vdW-DF2 was 29% off, and misses). The 20 prefactors of desorption were 1.5 decades off, mostly too high, which only just passes, but is no better than guessing one value for all. The 16 free-energy barriers to a first reaction on metals were 26% off, mostly too low, which misses (rev-vdW-DF2 was 26% off, mostly too low, and misses). The 14 free-energy barriers to a layer's decomposition on metals were 51% off, mostly too high, which misses, and is no better than guessing one value for all (rev-vdW-DF2 was 50% off, and misses). The worst was four times too high, in a perfect layer that left its fragments no free site, and 3 more layers gave no value. The 10 chances that a precursor reacts at a collision were 4.2 decades off, too high in 8, which misses, and is no better than guessing one value for all (rev-vdW-DF2 was 4.0 decades off, too high in 8, and misses). About half of those references are our estimates from the dose that saturates a face, whereas the calculation is for its best site. The 12 chances that H₂ or CH₄ reacts at a collision with a metal were 1.6 decades off, too high in 12, which passes (rev-vdW-DF2 was 1.0 decades off, too high in 10, and passes). The 43 full layers' densities were 27% off, which misses. On metals the outcome was right for 42 of 43 molecules that react on heating, and 18 of 27 that leave whole, which misses. Another 5 of its slowest cases hadn't ended. No rate was checked for a precursor of Mo, Ru or Hf, on a native oxide, or for any precursor on a layer.", "definitions": "Energies are electronic ones, in eV, with no zero-point term. A binding energy, a top and a reaction energy count from the surface and the molecule apart, and are negative where they lie lower. A reaction's top is its highest saddle, or what stands in for one, and its products may lie higher still. Its barrier is that top above the whole molecule's bound state, as it's given. No barrier was searched between that state and the gas or a path's start, so the desorption barrier is taken as the binding's size. A reaction's values are those of the site where its path was followed, and its product may lie lower at another. A table of the fastest reaction's rates takes each method's own fastest at each temperature. A star marks what is bound to the surface, and ·H a molecule or ligand that has taken up a hydrogen.", "rates": {"about": "Rates are by transition-state theory, from each named method's energies on r²SCAN+rVV10's structures, with a value for each temperature. The spread is the range of the methods' logarithms. rev-vdW-DF2 and optB88-vdW are close kin, so their agreement shows little. Gases are ideal, with their translation, rigid rotation, symmetry number and spin. Calculated vibrations are r²SCAN+rVV10's harmonic ones, of the whole molecule and of the surface's light atoms that it engages. A small imaginary one counts as real, and any under 50 cm⁻¹ is raised to that. Estimated vibrations come from a rule of ours, which turns a gas's rigid motions into soft vibrations and is fitted to calculated ones, so their prefactors are only typical ones. On 919 calculated states, most of them outside that fit, it misses the free energy's thermal part by 12% on average (about 13-fold in a rate at 280 °C), and by far more with bulky ligands, so it's shifted to match a like calculated state where there is one. Every site is taken to cover 0.2 nm², to match the calculated one, to ignore its neighbours and to trap each molecule that strikes it while it's empty. Desorption follows from that by detailed balance. “At once” marks a constant over kT/h, about 10¹³ s⁻¹, where this theory fails and no spread is given. A reaction's rate is how fast an unreacted site is converted for good, if that were its only reaction. A product can fall back until its by-product leaves, or until a further step uses it up, which is assumed to take a second. Only the time that a site spends unreacted is counted, so a rate can exceed that step's. A reaction with no barrier, whose product lies below the bound molecule, is taken straight from the gas, with no wait as that molecule, so its rate is an upper limit. An H atom that splits off an arriving molecule on a metal is assumed not to return. The rate includes the wait for a molecule, so it can't exceed the collisions, and methods that all reach that limit may still differ on the barrier. Tunnelling, other conformers and a weakly bound molecule's free gliding are left out, so the spread isn't the whole error. These are single steps on an ideal face, and not rates of growth.", "celsius": [150, 250, 350], "pressures_Pa": {"precursor": 10}}, "surfaces": {"W(110)": {"is": "bare W(110)", "work_function_eV": {"r²SCAN+rVV10": 4.99}}, "hydroxylated SiC": {"is": "4H-SiC(0001), with one OH on each top Si atom", "note": "The full, ordered layer is an idealised ending. It ends on a hexagonally stacked bilayer, which is one of this polytype's two sorts of terrace.", "slab's_band_edges_from_the_vacuum_eV": {"r²SCAN+rVV10": {"highest_filled": -5.78, "lowest_empty": -3.0}, "HSE06-D3(BJ)": {"highest_filled": -6.28, "lowest_empty": -2.91}}}}, "precursor_on_the_clean_surfaces": {"W(110)": {"cell": "1.13 nm², 64 atoms before the gas, 3×3 k-points and 510 eV", "whole_molecule": {"held_by": "3 bonds between its Hf and the face's W and 3 bonds between its N and the face's W", "shortest_distances_Å": {"its Hf to the face's W": 2.97, "its N to the face's W": 2.3}, "its_most_stretched_bond": "Hf–N, by 7%", "bader_charge_of_the_bound_molecule_e": -0.37, "binding_energy_eV": {"r²SCAN+rVV10": -4.02, "rev-vdW-DF2": -3.41, "optB88-vdW": -3.36, "spread": "0.66 eV (16%)"}, "vibrations": "calculated", "desorption": {"log10_prefactor_per_second_at_250_C": 23.8, "log10_rate_constant_per_second": {"r²SCAN+rVV10": [-23.7, -14.6, -8.5], "rev-vdW-DF2": [-16.6, -8.8, -3.6], "optB88-vdW": [-15.9, -8.3, -3.2], "spread": [7.8, 6.3, 5.3]}}}, "fastest_reaction_by_r²SCAN+rVV10_at_250_C": {"equation": "Hf(NMe₂)₄ → C₈H₂₃HfN₄* + H*, by C–H scission", "sort": "scission of one of its C–H bonds", "lengths_at_its_top_Å": {"C–H, parting": 1.48}, "bader_charge_of_the_gas's_atoms_at_its_end_e": -1.24, "barrier_eV": {"r²SCAN+rVV10": 0.4, "rev-vdW-DF2": 0.37, "optB88-vdW": 0.44, "spread": "0.07 eV (18%)"}, "top_eV": {"r²SCAN+rVV10": -3.62, "rev-vdW-DF2": -3.04, "optB88-vdW": -2.92, "spread": "0.70 eV (19%)"}, "reaction_energy_eV": {"r²SCAN+rVV10": -4.89, "rev-vdW-DF2": -4.13, "optB88-vdW": -3.96, "spread": "0.93 eV (19%)"}, "vibrations": "calculated", "log10_prefactor_per_second_at_250_C": 13.2}, "other_reactions": [{"equation": "Hf(NMe₂)₄ → Hf(NMe₂)₃* + NMe₂*", "doubts": ["Some of these results are doubtful; see the notes after them."], "r²SCAN+rVV10": {"top_eV": -3.58, "reaction_energy_eV": -4.24}, "notes_on_the_results": {"doubts": ["At 250 °C its product mostly falls back.", "One of its bonds parts where no saddle was located, so its saddle is that of another stage."]}}]}, "hydroxylated SiC": {"cell": "0.98 nm², 132 atoms before the gas, 1×1 k-points and 540 eV", "whole_molecule": {"held_by": "3 hydrogen bonds between its N and the face's H", "shortest_distances_Å": {"its N to the face's H": 1.66}, "its_most_stretched_bond": "Hf–N, by 4%", "bader_charge_of_the_bound_molecule_e": 0.14, "binding_energy_eV": {"r²SCAN+rVV10": -0.9, "rev-vdW-DF2": -0.68, "optB88-vdW": -1.07, "HSE06-D3(BJ)": -0.85, "ωB97M-V": -0.92, "spread": "0.39 eV (43%)"}, "vibrations": "calculated", "desorption": {"log10_rate_constant_per_second": {"r²SCAN+rVV10": [12.4, "at once", "at once"], "rev-vdW-DF2": ["at once", "at once", "at once"], "optB88-vdW": [10.3, 12.6, "at once"], "HSE06-D3(BJ)": ["at once", "at once", "at once"], "ωB97M-V": [12.0, "at once", "at once"]}}}, "fastest_reaction_by_r²SCAN+rVV10_at_250_C": {"equation": "O–H* + Hf(NMe₂)₄ → O–Hf(NMe₂)₃* + HNMe₂, with further changes of bonds", "doubts": ["Some of these results are doubtful; see the notes after them."], "sort": "exchange of its NMe₂ with the face's O–H", "reaction_energy_with_the_by_product_in_the_gas_eV": {"r²SCAN+rVV10": -1.22, "rev-vdW-DF2": -1.03, "optB88-vdW": -1.32, "HSE06-D3(BJ)": -1.21, "ωB97M-V": -1.34, "spread": "0.31 eV (25%)"}, "the_same_with_the_product_settled_to_a_lower_form_which_the_rates_do_not_use_eV": {"r²SCAN+rVV10": -3.14, "rev-vdW-DF2": -2.78, "optB88-vdW": -3.11, "HSE06-D3(BJ)": -3.15, "ωB97M-V": -3.38, "spread": "0.60 eV (19%)"}, "vibrations": "calculated", "notes_on_the_results": {"doubts": ["No barrier was found on the path to its product, so its rate is an upper limit.", "A neighbouring proton served, and at the path's end its group hasn't got the reacting group's own in return.", "Bonds other than its own changed too, and the energies include that."]}}}}, "comparison": {"about": "These are calculated steps on ideal slabs, and no forecast of whether or where a film grows, even where the methods agree. A rule that we built on such steps called 22 of 50 published cases of selective deposition rightly (44%), where always saying “no selectivity” gets 25. What follows comes from the same states as the rates above. The precursor's uptake is how often an empty site gains it for at least a second. Where the bound molecule stays that long, every collision is assumed to count, less any that a calculated saddle before that state turns back. Otherwise it's the collisions times the chance of its likeliest reaction that leaves its central atom there. It has a range where a product can fall back or carry that atom off, or where the whole molecule, if it ignored its neighbours, would fill most sites but leaves within a second, as the further step that uses that state up takes a second or no time. Where r²SCAN+rVV10 has a by-product leave within that second, its calculated exit is the further step, and gives no range.", "log10_of_the_precursor's_uptake_on_W(110)_over_that_on_hydroxylated SiC": {"r²SCAN+rVV10": [0.0, 0.4, 2.0], "rev-vdW-DF2": [1.1, 3.1, 4.4], "optB88-vdW": [0.0, 0.0, 1.0], "spread": [1.1, 3.1, 3.4]}, "at_250_C": "By r²SCAN+rVV10, on W(110) the precursor binds by 4.0 eV and stays, and is assumed to be taken up at every collision, which is an upper limit, as any barrier on its way in is left out. On hydroxylated SiC the precursor is taken up by reacting (O–H* + Hf(NMe₂)₄ → O–Hf(NMe₂)₃* + HNMe₂, with further changes of bonds), at about 10^4 s⁻¹. On hydroxylated SiC DFT didn't search for a barrier on the way to that path's start, so the rate may be too high. Its calculated uptake is within tenfold on the two by r²SCAN+rVV10 and optB88-vdW, but at least tenfold faster on W(110) by rev-vdW-DF2. It's over 1 s⁻¹ on both by all 3 methods."}, "run_times": {"about": "Measured hours of all the calculations that this pair draws on, most of which other records share. A card is a GPU.", "programs": ["dft", "dft", "PET-MAD-S 1.6.0", "simple-dftd3 1.7"], "r²SCAN+rVV10": {"core_hours": 360.71}, "rev-vdW-DF2": {"core_hours": 16.09}, "optB88-vdW": {"core_hours": 14.37}, "HSE06-D3(BJ)": {"core_hours": 4.04, "card_hours": 0.01}, "ωB97M-V": {"core_hours": 32.85, "card_hours": 0.01}, "searches, and other runs": {"core_hours": 95.11, "card_hours": 0.05}}}